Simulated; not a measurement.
{"formula": "LaTaGe3", "space_group": "P6_3/mmc", "property": "surface energy and work function", "of": {"face": "(0 0 0 1)", "terminations": ["Ta, with LaGe3 at 1.47 Å beneath it as cut", "LaGe3, with Ta at 1.47 Å beneath it as cut"]}, "method": {"name": "r²SCAN on a slab", "program": "dft", "known_error": "In our r²SCAN tests, work functions were 0.2 eV too low on average and up to 0.7 (37 faces of 16 crystals), and five elements' mean surface energies within 21% of measurement; compounds' are untested."}, "notes": ["The surface stress is rough: in our test on one face of a metal, it went from 0.8 to 1.9 N/m with the mesh and the thickness.", "The cut breaks 17.0 La–Ge (3.28 Å), 8.5 Ta–Ge (2.65 Å) and 2.8 Ta–Ta (2.93 Å) bonds per nm², for the two new faces together.", "The slab's two sides differ, so its energy and stress are their means, and any pair of numbers is in the order of the terminations.", "The slab is bare and stoichiometric. A learned potential (PET-OMat) chose its cut and starting positions, from which r²SCAN relaxed it, with its middle held. A reconstruction may have been missed, and no other thickness was tried.", "The values leave out spin–orbit coupling."], "structure": {"cell": {"a": 6.38, "c": 5.864}, "sites": [["La", "2c", "1/3", "2/3", 0.25], ["Ta", "2a", 0, 0, 0], ["Ge", "6h", 0.8001, 0.6002, 0.25]], "relaxed_in": "r²SCAN", "starting_structure": "a calculated one from the Alexandria database", "slab": {"atoms": 30, "thickness_A": 17.6, "surface_cell": {"a": 6.38, "b": 6.38, "gamma": 120.0}}}, "values": {"mean_surface_energy_J_per_m2": 1.4, "work_function_eV": [3.13, 3.62], "mean_tensile_surface_stress_averaged_over_directions_N_per_m": 0.6, "outer_atoms_move_out_from_slab_middle_A": [{"Ta": -0.25}, {"La": -0.16, "Ge": 0.01}]}, "ground_state": {"method": "r²SCAN", "program": "dft", "energy_above_hull_meV_per_atom": 0, "magnetic_order": "none"}, "notes_on_the_results": {"notes": ["Another cut of this face gives 1.4 J/m²."]}, "run_times": {"this_property": ["The learned potential PET-OMat, first guess at the structure, which DFT may not use (10 atoms): 11 s on 4 vCPUs (AMD EPYC).", "The learned potential PET-OMat, screening and relaxations of candidate slabs, 3 runs (at most 112 atoms): from 48 s (1 face) to 3.8 min (12 faces) on 16 vCPUs (AMD EPYC), summing to 5.6 min.", "r²SCAN relaxation in a fixed cell, 5 runs (cell with vacuum): from 32 s (30 atoms, 42 k-points, 5 steps) to 6.7 min (60 atoms, 15 k-points, 5 steps) on 16 vCPUs (Intel Xeon), summing to 13 min.", "r²SCAN single point, 8 runs: from 31 s (30 atoms, 90 k-points, cell with vacuum) to 6.0 min (60 atoms, 35 k-points, cell with vacuum) on 16 vCPUs (Intel Xeon), summing to 16 min.", "r²SCAN single point, 2 runs (10 atoms): 21 s (972 k-points) and 74 s (1,080 k-points) on 4 vCPUs (Intel Xeon).", "Together these used 9.3 vCPU-hours.", "These runs were for 5 cuts of its faces together."]}}